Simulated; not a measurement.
{"material": "amorphous SiO₂/largely crystalline HfO₂ with an oxide layer of In, at 10.9×10¹⁴ cations/cm²", "family": "thinner and thicker dipole layers between amorphous silica and largely crystalline hafnia", "design": {"dopant": "In", "codopant": null, "share": 50, "cations": 12}, "added_cations_1e14_per_cm2": {"In": 10.88}, "method": "Learned potentials made this structure. NEP89 quenched the two films, and PET-MAD relaxed them, and then, with every mass set to 25 u, melted the middle of the stack at 5000 K, held it at 3200 K for 4.5 ps, cooled it to 1400 K in 9 ps and then to 100 K, and relaxed it. r²SCAN at 500 eV (PAW, Γ point, dipole correction) then relaxed it for up to 12 steps, towards 0.12 eV/Å. Atoms tagged 0 stayed where the potentials put them, and those tagged 2 moved as one body. The undoped stacks' and crystalline oxides' values were calculated beforehand in the DFT code, with the same PAW files. A threshold shift is the vacuum step of a blank, which is the same stack with a layer of HfO₂, less this stack's. The blank's layer has as many cations as this one. What HSE06 adds to the blank is taken from a blank with eight. No cell was tested for whether bonds still join the silica to the hafnia.", "check_against_measurements": "At this dose the method failed its check. With La, Al and Y, mean shifts from the blank were 0.37 V off, where predicting no shift gives 0.29, though the three came out in the measured order. From the stack with no layer, which wasn't the check's zero, they were 0.20 V off. The measured values were interpolated or scaled from other doses, and the other elements and quantities are unchecked at this one. No measured shift was compared for In.", "limits": "There is no silicon channel, gate metal or fixed charge, and the layer was put at the interface by hand. The potentials have no explicit long-range electrostatics. PET-MAD's energies favour large dipoles more than r²SCAN's do, so it probably exaggerates differences between layers. The slab's free faces can set its gap. The melt's height is fixed by an assumed volume for each oxide, which the added thickness mostly repeats.", "note": "This is one small glass. Its step scatters from glass to glass by 0.6 to 1.2 V, depending on the layer, so only the mean of many is a prediction. A state's shares are as the DFT code divides it among the atoms, and another division would give other shares.", "zero_of_the_shifts": "The blank only adds HfO₂ to HfO₂, which should shift nothing, yet its vacuum step lies 0.41 ± 0.05 V from that of the stack with no layer, for an unknown cause. So the zero of these shifts is unsure by about that much, and those from the blank were mostly more negative than the measured ones. This layer's mean shift is negative from the blank and positive from the stack with no layer, so the calculation doesn't show which way it moves a threshold.", "threshold_shift_of_all_cells_V": {"mean": -0.212, "standard_error": 0.07, "cells": 126, "mean_from_the_stack_with_no_layer": 0.197}, "r2SCAN": {"vacuum_step_hafnia_less_silica_eV": -1.74, "slab_gap_eV": 2.556, "highest_filled_state_shares": {"O": 0.95, "Si": 0.0, "Hf": 0.01, "In": 0.04}, "lowest_empty_state_shares": {"O": 0.58, "Si": 0.01, "Hf": 0.04, "In": 0.37}, "threshold_shift_V": 0.27, "largest_force_left_eV_per_angstrom": 0.276, "dopants": {"In": {"effective_coordination_number": 5.12, "oxygen_bond_angstrom": 2.165, "share_of_its_oxygens_on_Si": 0.18, "share_of_its_oxygens_on_Hf": 0.64}}, "Si_O_Si_bridges": 45, "oxygens_on_one_Si": 6, "O_O_bonds": 0}, "structure_from_the_learned_potentials": {"cell_angstrom": [10.5, 10.5, 30.0], "elements": "O O O O O Si Si O Si Si Si O Si Si O O O Si O Si Si O O Si Si Si O O O O O Si O O O O O O O O Si O O O Si O O O O O O O O Si O O O Si Si O Si Si Si O Si O Si O O O O O Hf O O O Hf O Hf O O O O O O O Hf O O O Hf Hf O O O O Hf O O O O O O Hf Hf O Hf O Hf O O Hf O O Hf Hf O O Hf O Hf O Hf O Hf O Hf O O Hf O Hf O O Hf O O O O O O O Hf Hf In O In In O O In O O O O In O O In In O O O O In O O In O O In O In In", "tags": "101011000000111100101101001100010011001110100001010111001011010010110110211222221212112212212221212111111112222111222112211211122212121221211211111111111111111111111111111111", "positions_angstrom": [[10.451, 8.012, 11.217], [6.463, 9.793, 5.13], [8.632, 6.278, 12.017], [7.145, 3.904, 5.511], [9.241, 4.147, 19.176], [9.271, 0.81, 8.856], [5.062, 9.721, 5.968], [4.737, 3.018, 6.054], [2.286, 0.317, 6.048], [1.471, 7.931, 7.317], [6.609, 5.971, 8.404], [3.157, 4.156, 7.784], [2.973, 5.858, 11.653], [9.257, 7.743, 12.29], [1.215, 8.228, 8.914], [7.021, 4.28, 11.954], [5.326, 6.929, 8.029], [5.747, 4.28, 6.246], [3.217, 7.431, 11.927], [3.699, 2.698, 7.244], [0.514, 9.069, 10.125], [5.172, 3.068, 10.66], [3.79, 0.089, 5.412], [5.431, 3.895, 12.016], [8.681, 3.822, 6.079], [6.807, 9.943, 8.398], [9.76, 9.962, 9.595], [5.498, 8.776, 12.164], [4.597, 8.189, 5.859], [6.177, 4.528, 7.797], [0.676, 4.201, 8.423], [4.019, 2.189, 9.99], [8.748, 3.639, 7.699], [8.982, 10.395, 5.191], [9.434, 5.516, 16.456], [6.876, 5.958, 9.982], [1.889, 9.407, 6.76], [8.011, 6.479, 7.683], [9.796, 2.152, 9.6], [7.651, 0.828, 8.708], [2.182, 4.292, 9.097], [4.516, 2.015, 8.463], [4.41, 5.152, 11.968], [9.978, 0.842, 7.407], [9.97, 1.032, 5.792], [5.452, 10.163, 7.508], [8.366, 7.775, 5.368], [2.566, 2.976, 9.993], [2.732, 6.909, 7.065], [1.501, 10.109, 10.861], [0.962, 0.732, 5.184], [3.167, 9.851, 12.884], [3.774, 0.832, 10.809], [4.058, 8.492, 12.841], [9.45, 2.54, 5.432], [2.49, 1.681, 6.922], [8.112, 8.853, 12.075], [7.912, 9.303, 5.709], [6.756, 9.579, 11.521], [6.597, 9.322, 9.878], [9.066, 6.73, 6.423], [7.92, 5.253, 11.018], [4.341, 6.862, 6.719], [4.889, 5.607, 5.814], [2.555, 0.394, 11.808], [9.337, 5.275, 5.741], [9.725, 3.651, 8.985], [6.821, 0.614, 11.981], [0.046, 7.358, 6.753], [2.483, 5.554, 10.094], [9.1, 4.562, 10.156], [7.828, 9.237, 7.343], [9.556, 9.332, 23.33], [1.615, 5.812, 20.802], [3.892, 5.807, 17.399], [0.168, 0.582, 23.05], [6.887, 7.582, 24.421], [5.736, 2.332, 24.86], [4.296, 2.33, 23.34], [2.928, 9.324, 24.802], [1.579, 9.287, 20.615], [0.484, 5.832, 24.866], [2.139, 4.341, 15.459], [5.736, 5.835, 24.86], [6.924, 9.038, 20.428], [9.216, 0.539, 19.163], [6.888, 4.083, 24.426], [2.926, 5.827, 24.814], [4.045, 9.386, 21.186], [0.169, 4.08, 23.053], [9.553, 2.332, 23.332], [2.817, 7.56, 20.652], [2.891, 0.58, 22.855], [5.416, 4.08, 23.044], [2.927, 2.323, 24.819], [3.731, 9.241, 16.98], [9.554, 5.832, 23.329], [3.954, 2.31, 21.144], [0.484, 2.33, 24.87], [6.016, 0.27, 15.127], [8.982, 2.332, 21.052], [6.844, 6.106, 20.58], [1.296, 0.695, 18.763], [5.207, 2.276, 19.033], [2.867, 4.09, 17.259], [9.334, 9.304, 21.224], [5.473, 9.008, 15.758], [5.418, 7.578, 23.034], [4.299, 5.828, 23.339], [2.894, 7.568, 22.854], [8.175, 2.336, 24.798], [8.203, 7.546, 20.802], [6.955, 7.818, 15.802], [4.09, 5.752, 21.142], [1.636, 7.578, 24.439], [1.634, 4.077, 24.446], [8.144, 4.082, 22.841], [3.777, 2.319, 17.221], [5.357, 5.651, 19.222], [8.144, 0.586, 22.841], [6.885, 0.583, 24.423], [9.342, 5.806, 21.262], [2.575, 0.605, 20.688], [8.175, 9.333, 24.79], [2.679, 4.036, 20.749], [1.374, 2.367, 20.726], [8.042, 0.392, 20.745], [2.891, 4.07, 22.862], [0.485, 9.33, 24.867], [4.301, 9.328, 23.332], [9.265, 7.33, 19.103], [1.636, 0.578, 24.441], [1.402, 4.042, 18.666], [0.172, 7.583, 23.045], [8.003, 4.26, 20.764], [5.736, 9.332, 24.853], [8.176, 5.836, 24.793], [3.894, 0.54, 19.106], [8.146, 7.58, 22.838], [1.911, 1.626, 12.613], [6.76, 2.329, 17.748], [5.414, 0.582, 23.038], [10.364, 2.272, 19.184], [5.285, 9.516, 19.37], [7.588, 0.716, 16.613], [5.17, 3.022, 13.34], [10.067, 1.966, 15.22], [0.315, 5.683, 14.784], [9.795, 2.469, 17.252], [6.276, 3.752, 19.976], [2.637, 0.556, 17.099], [7.876, 2.564, 15.272], [1.872, 5.289, 12.71], [10.497, 3.649, 14.097], [1.234, 7.412, 15.596], [8.097, 3.915, 17.045], [4.488, 7.602, 19.318], [4.306, 8.094, 14.392], [8.33, 7.188, 17.11], [2.715, 7.44, 16.96], [6.238, 0.888, 20.086], [1.6, 7.466, 18.77], [8.98, 0.18, 15.056], [9.638, 8.925, 17.151], [10.482, 9.175, 15.253], [6.875, 5.57, 17.863], [9.864, 7.65, 13.811], [6.683, 1.663, 13.727], [1.194, 0.466, 15.62], [6.319, 9.793, 17.668], [0.194, 5.777, 19.264], [3.993, 4.029, 19.141], [0.107, 9.258, 18.997], [2.014, 3.401, 13.512]]}, "structure_after_r2SCAN": {"cell_angstrom": [10.5, 10.5, 30.0], "elements": "O O O O O Si Si O Si Si Si O Si Si O O O Si O Si Si O O Si Si Si O O O O O Si O O O O O O O O Si O O O Si O O O O O O O O Si O O O Si Si O Si Si Si O Si O Si O O O O O Hf O O O Hf O Hf O O O O O O O Hf O O O Hf Hf O O O O Hf O O O O O O Hf Hf O Hf O Hf O O Hf O O Hf Hf O O Hf O Hf O Hf O Hf O Hf O O Hf O Hf O O Hf O O O O O O O Hf Hf In O In In O O In O O O O In O O In In O O O O In O O In O O In O In In", "tags": "101011000000111100101101001100010011001110100001010111001011010010110110211222221212112212212221212111111112222111222112211211122212121221211211111111111111111111111111111111", "positions_angstrom": [[10.26, 7.725, 10.926], [6.463, 9.793, 5.13], [8.434, 6.173, 12.047], [7.145, 3.904, 5.511], [9.495, 3.681, 18.496], [9.282, 0.797, 8.856], [5.062, 9.721, 5.968], [4.737, 3.018, 6.054], [2.286, 0.317, 6.048], [1.471, 7.931, 7.317], [6.609, 5.971, 8.404], [3.157, 4.156, 7.784], [3.012, 5.851, 11.468], [9.187, 7.589, 12.141], [1.262, 8.217, 8.902], [6.949, 4.112, 11.878], [5.326, 6.929, 8.029], [5.747, 4.28, 6.246], [3.324, 7.405, 11.707], [3.699, 2.698, 7.244], [0.44, 8.928, 10.093], [5.084, 2.83, 10.738], [3.79, 0.089, 5.412], [5.372, 3.761, 12.004], [8.681, 3.822, 6.079], [6.807, 9.943, 8.398], [9.789, 9.95, 9.582], [5.628, 8.659, 12.215], [4.597, 8.189, 5.859], [6.177, 4.528, 7.797], [0.676, 4.201, 8.423], [3.928, 2.072, 9.958], [8.748, 3.639, 7.699], [8.982, 10.395, 5.191], [9.894, 5.248, 16.116], [6.823, 5.895, 9.983], [1.889, 9.407, 6.76], [8.011, 6.479, 7.683], [9.819, 2.138, 9.595], [7.658, 0.812, 8.744], [2.177, 4.283, 9.06], [4.516, 2.015, 8.463], [4.369, 5.03, 11.876], [9.978, 0.842, 7.407], [9.97, 1.032, 5.792], [5.452, 10.163, 7.508], [8.366, 7.775, 5.368], [2.542, 2.988, 10.014], [2.732, 6.909, 7.065], [1.383, 9.787, 11.08], [0.962, 0.732, 5.184], [3.311, 9.738, 12.832], [3.567, 0.659, 10.622], [4.138, 8.348, 12.737], [9.45, 2.54, 5.432], [2.49, 1.681, 6.922], [8.173, 8.829, 12.003], [7.912, 9.303, 5.709], [6.8, 9.515, 11.461], [6.593, 9.236, 9.838], [9.066, 6.73, 6.423], [7.842, 5.138, 10.997], [4.341, 6.862, 6.719], [4.889, 5.607, 5.814], [2.519, 0.183, 11.776], [9.337, 5.275, 5.741], [9.724, 3.637, 8.978], [6.764, 0.563, 11.837], [0.046, 7.358, 6.753], [2.546, 5.593, 9.927], [9.075, 4.524, 10.158], [7.828, 9.237, 7.343], [9.707, 8.847, 22.651], [1.787, 5.308, 19.883], [4.249, 5.368, 16.805], [0.32, 0.098, 22.372], [7.039, 7.097, 23.742], [5.887, 1.847, 24.182], [4.448, 1.845, 22.662], [3.079, 8.839, 24.124], [1.8, 8.778, 19.953], [0.635, 5.348, 24.187], [2.472, 4.29, 14.944], [5.888, 5.351, 24.182], [7.108, 8.558, 19.822], [9.325, 0.109, 18.447], [7.04, 3.598, 23.747], [3.078, 5.342, 24.135], [4.239, 8.953, 20.499], [0.321, 3.596, 22.375], [9.704, 1.848, 22.654], [2.985, 7.042, 19.923], [3.042, 0.096, 22.176], [5.568, 3.595, 22.366], [3.079, 1.838, 24.14], [4.221, 8.841, 16.654], [9.706, 5.348, 22.65], [4.138, 1.832, 20.511], [0.636, 1.845, 24.191], [6.45, 0.004, 14.872], [9.212, 1.85, 20.379], [7.074, 5.638, 19.902], [1.489, 0.202, 18.172], [5.508, 1.815, 18.319], [3.211, 3.643, 16.618], [9.546, 8.849, 20.532], [5.925, 8.698, 15.283], [5.569, 7.094, 22.356], [4.45, 5.344, 22.661], [3.045, 7.083, 22.176], [8.326, 1.851, 24.119], [8.433, 7.072, 20.119], [7.318, 7.425, 14.983], [4.25, 5.252, 20.493], [1.788, 7.093, 23.761], [1.786, 3.592, 23.767], [8.295, 3.597, 22.162], [4.117, 1.884, 16.501], [5.59, 5.18, 18.569], [8.295, 0.102, 22.162], [7.036, 0.098, 23.745], [9.523, 5.344, 20.61], [2.787, 0.138, 20.036], [8.326, 8.848, 24.112], [2.878, 3.561, 20.076], [1.572, 1.92, 20.065], [8.208, -0.107, 20.081], [3.043, 3.585, 22.183], [0.636, 8.845, 24.189], [4.452, 8.844, 22.653], [9.545, 6.924, 18.429], [1.788, 0.093, 23.763], [1.641, 3.455, 17.863], [0.323, 7.098, 22.367], [8.263, 3.811, 20.086], [5.888, 8.847, 24.175], [8.327, 5.351, 24.114], [4.112, 0.151, 18.454], [8.297, 7.095, 22.16], [1.875, 1.432, 12.55], [7.076, 1.783, 17.086], [5.566, 0.097, 22.36], [10.587, 1.811, 18.544], [5.455, 9.031, 18.713], [8.32, 0.098, 16.389], [5.06, 2.929, 13.351], [10.256, 1.777, 14.49], [0.59, 5.552, 14.285], [9.93, 1.924, 16.603], [6.537, 3.3, 19.257], [2.951, 0.105, 16.534], [8.2, 2.658, 14.57], [1.858, 5.28, 12.439], [10.795, 3.535, 13.647], [1.524, 7.264, 15.071], [8.331, 3.514, 16.469], [4.729, 7.097, 18.743], [4.351, 7.765, 14.236], [8.514, 6.85, 16.489], [3.2, 7.046, 16.171], [6.424, 0.396, 19.404], [1.905, 7.058, 17.972], [9.296, -0.021, 14.432], [9.702, 8.731, 16.545], [10.805, 9.0, 14.749], [7.144, 5.178, 17.193], [10.0, 7.443, 13.542], [6.748, 1.586, 13.612], [1.499, 0.189, 15.127], [6.802, 9.071, 17.161], [0.468, 5.321, 18.156], [4.229, 3.543, 18.496], [0.357, 8.766, 18.355], [2.322, 3.321, 13.089]]}, "run_times": ["melt and quench of 2 cells with the learned potential PET-MAD, 64 runs (174 atoms): 3,226 to 5,689 s each on 4 vCPUs (AMD EPYC, Intel Xeon).", "r²SCAN relaxation, 127 runs (174 atoms): 132 to 1,174 s each on 16 vCPUs (AMD EPYC, Intel Xeon).", "HSE06 single point, 4 runs (174 atoms): 539 to 1,012 s each on 16 vCPUs (AMD EPYC, Intel Xeon)."]}